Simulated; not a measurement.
{"formula": "MoCo5Ga4", "space_group": "P4/mmm", "property": "magnetocrystalline anisotropy and orbital moments", "method": {"name": "r²SCAN with spin–orbit coupling, in the projected form, by second variation, summed by tetrahedra", "program": "dft", "known_error": "On 20 ferromagnetic metals in our tests, given their measured structures and orders, it had the measured easy direction for 16 and the anisotropy constant within a factor of two for 10, but another order can reverse its sign. r²SCAN has no unique form for spins that can tilt. On 60 random magnets with small cells, in the DFT code but with smearing, older PAW data and coarser k-meshes, the spin–orbit part in its multicollinear form, which we trust less, differed from the projected form's by a median of 21%, and had the other sign for 6. In the projected form, second variation came within 10% of self-consistent runs for 56 of the 58 of those that had both."}, "notes": ["The anisotropy is for 0 K, and includes the dipolar energy. We haven't tested the orbital moments against measurements.", "The remaining notes are on the crystal's structure and ground state.", "r²SCAN puts the magnetic metals Cr, Fe and Co too low in energy beside many of their compounds, so one that has been made can seem unstable, most of all where that element is among its competing phases.", "r²SCAN can give a metal moments that are too large, or that the real one lacks, and can choose the wrong order."], "structure": {"cell": {"a": 2.806, "c": 15.274}, "sites": [["Mo", "1a", 0, 0, 0], ["Co", "1d", 0.5, 0.5, 0.5], ["Co", "2h", 0.5, 0.5, 0.1112], ["Co", "2h", 0.5, 0.5, 0.3077], ["Ga", "2g", 0, 0, 0.2104], ["Ga", "2g", 0, 0, 0.4036]], "relaxed_in": "r²SCAN", "starting_structure": "a calculated one from the Alexandria database"}, "values": {"anisotropy_constant_MJ_per_m3": 0.29, "anisotropy_energy_meV_per_magnetic_atom": 0.048, "easy_axis": "c", "direction_is_clear_of_the_k_point_error": true, "orbital_moments_μB": {"spins along c": {"Co1": 0.025, "Co2": 0.064, "Co3": 0.031}, "spins along a": {"Co1": 0.036, "Co2": 0.062, "Co3": 0.038}}}, "ground_state": {"method": "r²SCAN", "program": "dft", "energy_above_hull_meV_per_atom": 30, "magnetic_order": "ferrimagnetic"}, "notes_on_the_results": {"notes": ["In the calculated order, spins are opposed in all of the Co2–Co2 pairs at 2.81 Å and in all of the Co3–Co3 pairs at 2.81 Å. An element's sites are numbered as they come in the structure. The real crystal's pattern can be another.", "Spin–orbit coupling is added to the collinear state by second variation. In r²SCAN the spin moments within atomic spheres are Co1 0.46 and −1.00; Co2 1.40 and −1.43; Co3 0.95 and −0.56 μB. The magnetic atoms are taken to be those of Co1, Co2 and Co3.", "The easy axis is c. Spins at right angles to it, along a, cost 0.048 meV per magnetic atom more, so K = 0.287 MJ/m³, to within about 0.003 from the k-points and how they are summed.", "In meV per magnetic atom, the energy along a less that along c is made of +0.041 from spin–orbit coupling in second variation with smearing, +0.001 from removing the smearing and +0.006 from the dipolar fields between the atoms (without a sample's shape). Half the change in each element's spin–orbit energy is Mo −0.004, Co +0.044, Ga +0.000. That splits what two elements cause together equally between them, and would add up to the first part if second order were exact.", "Orbital moments are means over a site's atoms, projected on orthogonalised (Löwdin) atomic orbitals, in second variation, and positive where parallel to the atom's spin.", "The dipolar part is summed over the spin density of the run without spin–orbit coupling. It leaves out each atom's field on itself, taking an atom to be all the points that lie nearest to it. With touching spheres as the atoms, it would be +0.005 meV per magnetic atom, in place of +0.006.", "In its projected form, r²SCAN sees the spin density only along the direction that is being tested, so a tilt of the spins away from that direction has no exchange field.", "The finest k-mesh has 1,600 points. The directions' energies are summed on it by tetrahedra, which have no smearing but converge more slowly with the k-mesh. The density, the spin and orbital moments and the elements' shares have a Gaussian smearing of 0.1 eV. The PAW data and the cutoff, of 561 eV, are the defaults of the DFT code."]}, "run_times": {"this_property": ["r²SCAN single point (20 atoms, 200 k-points, spin-polarised): 41 s on 8 vCPUs (Intel Xeon).", "NumPy and SciPy, dipolar sum over the spin density: 11 s on 8 vCPUs (Intel Xeon).", "r²SCAN single point with force-theorem magnetic anisotropy, continued from the converged state, 2 runs (20 atoms, 200 k-points, spin-polarised): 1.8 min and 6.2 min (1,600-point k-mesh for the non-self-consistent bands) on 8 vCPUs (Intel Xeon).", "Together these used 71 vCPU-minutes."]}}